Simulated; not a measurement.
{"formula": "Ba7PS5", "space_group": "Cmcm", "property": "relaxed structure and formation energy", "method": {"name": "r²SCAN+rVV10", "program": "dft", "known_error": "On compounds with a large volume per atom in our tests, it missed measured formation enthalpies by 0.06 eV per atom and volumes by 1.7% on average. Its competing phases and elements may have used any of our builds. Put on one zero, their energies agreed within 0.13 meV per atom in nine of ten, but about one magnetic run in fifty ended in another state."}, "notes": ["A learned potential took the relaxation's first steps, and DFT finished it. No distortion of lower symmetry was looked for, except any that an order of spins or orbitals brings, so the crystal may be unstable against one.", "The hull is built from a list of measured and predicted phases of these elements, in the same method. Most of those were relaxed by a learned potential and then loosely by DFT, which in a few left the potential's cell as it was.", "The states at the Fermi level are averaged over about 0.1 eV.", "A label such as Ba1 counts that element's sites, in the structure's order.", "The formation energy is relative to bcc Ba, black P (measured enthalpies usually start from red P or else from white P, which lies higher) and orthorhombic S₈.", "Our list of phases has no other structure of this formula, so none was compared.", "r²SCAN+rVV10 can give a metal moments that are too large, or that the real one lacks, and can choose the wrong order."], "caution": "Some of these results are doubtful; see the notes after them.", "values": {"formation_energy_eV_per_atom": -2.096, "energy_above_hull_meV_per_atom": 39, "cohesive_energy_eV_per_atom": 4.75, "band_gap_eV": 0.0, "states_at_fermi_level_per_eV_per_atom": 0.25, "unenhanced_sommerfeld_coefficient_mJ_per_K2_per_mol_of_atoms": 0.58, "density_g_per_cm3": 4.31, "volume_Å3_per_atom": 34.19, "magnetic_order": "ferromagnetic", "kind_of_order_is_decided_in_this_method": false, "net_moment_μB_per_formula_unit": 0.93, "dimensions_of_bonding": 3, "is_polar": false, "nearest_neighbours_Å": {"Ba–S": 3.11, "Ba–P": 3.25}, "neighbours": {"Ba1": "2 S at 3.15 Å and 2 P at 3.25 Å [BaS₂P₂, with angles of 88, 108 and 128°]", "Ba2": "5 S (2 at 3.14, 1 at 3.17 and 2 at 3.18 Å) [BaS₅ square pyramid]", "Ba3": "3 S (1 at 3.11 and 2 at 3.23 Å) and 2 P at 3.34 Å [BaS₃P₂ square pyramid]", "Ba4": "6 S at 3.15 to 3.20 Å [BaS₆ octahedron]", "P": "6 Ba (2 at 3.25 and 4 at 3.34 Å)", "S1, S2 and S3": "6 Ba at 3.11 to 3.23 Å"}, "shortest_distances_of_other_pairs_Å": {"Ba–Ba": 3.72}, "lowest_mixture_of_other_formulas": [{"formula": "BaS", "space_group": "Fm-3m", "share_of_atoms": 0.692, "formation_energy_eV_per_atom": -2.448, "structure_is_from": "the Materials Project"}, {"formula": "Ba4P2S", "space_group": "I-42d", "share_of_atoms": 0.269, "formation_energy_eV_per_atom": -1.633, "structure_is_from": "our own calculations"}, {"formula": "Ba", "share_of_atoms": 0.038}], "energy_above_that_mixture_meV_per_atom": 39}, "structure": {"cell": {"a": 4.517, "b": 14.826, "c": 26.542}, "sites": [["Ba", "4c", 0, 0.4521, 0.25], ["Ba", "8f", 0, 0.0882, 0.6088], ["Ba", "8f", 0, 0.1861, 0.1799], ["Ba", "8f", 0, 0.3632, 0.5359], ["P", "4c", 0, 0.7945, 0.25], ["S", "4a", 0, 0, 0], ["S", "8f", 0, 0.2742, 0.0736], ["S", "8f", 0, 0.4546, 0.6433]], "relaxed_in": "r²SCAN+rVV10", "before_relaxation": {"source": "a calculated one from the Alexandria database", "space_group": "Cmcm", "cell": {"a": 4.542, "b": 15.015, "c": 26.85}, "sites": [["Ba", "4c", 0, 0.4464, 0.25], ["Ba", "8f", 0, 0.0876, 0.6069], ["Ba", "8f", 0, 0.1858, 0.1784], ["Ba", "8f", 0, 0.3631, 0.5361], ["P", "4c", 0, 0.7934, 0.25], ["S", "4a", 0, 0, 0], ["S", "8f", 0, 0.2741, 0.0736], ["S", "8f", 0, 0.4557, 0.6449]]}}, "notes_on_the_results": {"notes": ["Through its 0 to 2 P and 2 to 6 S, each Ba shares edges with 2 to 12 Ba, and corners with 6 to 16 Ba (Ba–S/P–Ba 88 to 180°).", "The magnetic order is undecided, since a rougher run with opposed spins, which are slight within the atomic spheres, ended near or below parallel spins and wasn't followed up.", "Its Fermi level lies about 0.3 eV above a gap of about 1.0 eV, with 2 electrons between them for every 26 atoms."]}, "run_times": {"relaxation_and_ground_state": ["The learned potential PET-MAD, first guess at the structure, which DFT may not use (26 atoms): 10 s on 4 vCPUs (Intel Xeon).", "r²SCAN+rVV10 single point, 13 runs: from 12 s (26 atoms, 15 k-points, spin-polarised) to 96 s (52 atoms, 24 k-points, spin-polarised, light settings) on 16 vCPUs, summing to 7.4 min.", "r²SCAN+rVV10 relaxation, 2 runs (26 atoms, 48 k-points): 28 s (7 steps) and 47 s (spin-polarised, 6 steps) on 16 vCPUs (AMD EPYC).", "r²SCAN+rVV10 single point with band energies, 2 runs (26 atoms, 96 k-points, spin-polarised): 70 s (bands at 13 k-points) and 1.7 min (bands at 86 k-points) on 16 vCPUs (AMD EPYC).", "Together these used 3.1 vCPU-hours."]}}